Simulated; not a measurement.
{"material": "SnS₂ on BiI₃", "family": "stacked monolayers of unlike semiconductors", "design": {"first": "BiI3", "second": "SnS2"}, "what": "The band offsets of one monolayer on another. The barrier for an electron is the second sheet's conduction edge less the first's, and for a hole the first's valence edge less the second's. Where a sheet's two faces are of different elements, the one named last faces the other sheet. A polar sheet's free structure may be given either way up. No sheet's stability was tested. Structures are Cartesian, in Å.", "method": "Each free sheet is relaxed in r²SCAN+rVV10 within its structure type, after a rough relaxation in PBEsol. Its band edges against the vacuum are HSE06's, with r²SCAN's shift by spin–orbit coupling. A slightly strained common cell, relaxed in r²SCAN+rVV10, adds the dipole that joining makes. It stands for a twisted or incommensurate stack, on which the spacing and binding depend. The sheets' mixing of states and screening of each other are left out, as are excitons, and an alloy is one ordered cell. All is in VASP, without spin polarisation.", "check_against_measurements": {"summary": "No barrier for electrons was scored against a measurement in this family. Five between dichalcogenides of Mo, W or Pt were missed by 0.07 eV on average (Baranowski 2017, Li 2021, Catanzaro 2023, Zhao 2024, Zhang 2025). The one that was found for another sheet, from MoS₂ into BN, is converted from two measurements for holes that disagree (Xing 2020, Huberich 2026), and the calculation is 1.3 eV under their mean. The barrier for holes failed its check, mostly through doubtful measurements that it missed by up to 2.8 eV, as from WSe₂ into SnS₂ (Zribi 2019). It was 0.4 to 0.5 eV too small into BN from three dichalcogenides (Ulstrup 2019, Sushko 2020, Magorrian 2022), and 0.4 too large from MoSe₂ into PbI₂ (Xiao 2020). From WS₂ into GaS it is 0.97 eV, against 0.58 for stoichiometric GaS and 0.92 for a sulphur-poor film (Lu 2021). The least change below is a guess from those misses. No binding energy was checked.", "properties": {"barrier for electrons": {"bar": "unchecked", "least_change_taken_as_resolved": "0.6 eV"}}, "failed": {"barrier for holes": "an error in a change of 1.12 eV, against a bar of 0.35 and 1.07 for predicting no change, mostly through three doubtful measurements among nine"}}, "caution": "Some of these results are doubtful; see the notes after them.", "first": {"name": "BiI3", "formula": "BiI3", "structure_type": "a honeycomb of octahedra, like BiI₃", "edges_against_the_facing_vacuum_eV": {"r2SCAN": {"valence": -6.757, "conduction": -3.831}, "HSE06": {"valence": -7.041, "conduction": -3.775}, "HSE06_with_spin_orbit_shift": {"valence": -6.792, "conduction": -4.628}}, "edges_in_this_cell's_zone": ["0.28 Å⁻¹ from Γ", "Γ"], "gap_eV": 2.164, "least_direct_gap_eV": 2.33, "vacuum_rise_from_far_to_facing_side_eV": -0.0, "before_relaxing": {"symbols": ["I", "I", "I", "Bi", "I", "I", "Bi", "I"], "cell": [[7.455266, 0.0, 0.0], [-3.727633, 6.45645, 0.0], [0.0, 0.0, 17.396724]], "positions": [[1.242544, 2.15215, 7.0], [2.485089, 0.0, 10.396724], [4.970178, -0.0, 7.0], [0.0, 4.3043, 8.698362], [2.485089, 4.3043, 10.396724], [-2.485089, 4.3043, 7.0], [3.727633, 2.15215, 8.698362], [-1.242544, 2.15215, 10.396724]]}, "relaxed": {"symbols": ["I", "I", "I", "Bi", "I", "I", "Bi", "I"], "cell": [[7.569155, 0.0, 0.0], [-3.784578, 6.555081, 0.0], [0.0, 0.0, 17.616638]], "positions": [[1.27976, 2.216609, 7.0], [2.559519, 0.0, 10.616638], [5.009636, 0.0, 7.0], [0.0, 4.370054, 8.808319], [2.504818, 4.338472, 10.616638], [-2.504818, 4.338472, 7.0], [3.784578, 2.185027, 8.808319], [-1.27976, 2.216609, 10.616638]]}}, "second": {"name": "SnS2", "formula": "SnS2", "structure_type": "octahedra, like CdI₂", "edges_against_the_facing_vacuum_eV": {"r2SCAN": {"valence": -7.094, "conduction": -5.125}, "HSE06": {"valence": -7.396, "conduction": -4.936}, "HSE06_with_spin_orbit_shift": {"valence": -7.391, "conduction": -4.934}}, "edges_in_this_cell's_zone": ["0.28 Å⁻¹ from Γ", "M"], "gap_eV": 2.457, "least_direct_gap_eV": 2.74, "vacuum_rise_from_far_to_facing_side_eV": 0.0, "before_relaxing": {"symbols": ["S", "Sn", "S"], "cell": [[3.4892, 0.0, 0.0], [-1.7446, 3.021736, 0.0], [0.0, 0.0, 16.753491]], "positions": [[-0.0, 2.014491, 7.0], [0.0, 0.0, 8.376745], [1.7446, 1.007245, 9.753491]]}, "relaxed": {"symbols": ["S", "Sn", "S"], "cell": [[3.656027, 0.0, 0.0], [-1.828014, 3.166213, 0.0], [0.0, 0.0, 16.933342]], "positions": [[-0.0, 2.110808, 7.0], [-0.0, 0.0, 8.466671], [1.828014, 1.055404, 9.933342]]}}, "alignment": "type II, with electrons in SnS₂ and holes in BiI₃, 1.89 eV apart", "barriers_from_first_into_second_eV": {"electron": -0.274, "hole": 0.567}, "stack": {"principal_strains": [[0.0027, 0.0027], [-0.0027, -0.0027]], "spacing_A": 3.607, "rigid_binding_meV_per_A2": 10.11, "rise_of_second_sheet_by_the_dipole_eV": 0.032, "before_relaxing": {"symbols": ["I", "I", "I", "Bi", "I", "I", "Bi", "I", "I", "I", "I", "Bi", "I", "I", "Bi", "I", "I", "I", "I", "Bi", "I", "I", "Bi", "I", "S", "Sn", "S", "S", "Sn", "S", "S", "Sn", "S", "S", "Sn", "S", "S", "Sn", "S", "S", "Sn", "S", "S", "Sn", "S", "S", "Sn", "S", "S", "Sn", "S", "S", "Sn", "S", "S", "Sn", "S", "S", "Sn", "S", "S", "Sn", "S"], "cell": [[13.146127, 0.0, 0.0], [-6.573062, 11.38488, 0.0], [0.0, 0.0, 24.08698]], "positions": [[2.222691, 6.306649, 7.0], [1e-06, 5.023379, 10.616638], [0.0, 2.566541, 7.0], [4.382043, 7.58992, 8.808319], [4.350374, 5.07823, 10.616638], [4.350375, 10.101609, 7.0], [2.191022, 3.794959, 8.808319], [2.222691, 8.873191, 10.616638], [-4.350372, 10.101609, 7.0], [6.573065, 8.818339, 10.616638], [6.573064, 6.361501, 7.0], [4.382042, -0.0, 8.808319], [-2.222688, 8.87319, 10.616638], [4.350374, 2.511689, 7.0], [-4.382041, 7.589919, 8.808319], [2.22269, 1.283271, 10.616638], [8.795754, 2.511689, 7.0], [6.573064, 1.228419, 10.616638], [2e-06, 10.156461, 7.0], [-2.191021, 3.79496, 8.808319], [10.923437, 1.28327, 10.616638], [-2.222689, 6.306649, 7.0], [8.764084, -1e-06, 8.808319], [8.795754, 5.078231, 10.616638], [9.411165, 1.337681, 17.08698], [10.928026, 2.79728, 15.620309], [8.905545, 3.381121, 14.153638], [6.883064, 3.964961, 17.08698], [8.399925, 5.42456, 15.620309], [6.377444, 6.008401, 14.153638], [5.871823, 0.461921, 17.08698], [7.388684, 1.92152, 15.620309], [5.366203, 2.505361, 14.153638], [4.354963, 6.592241, 17.08698], [5.871824, 8.05184, 15.620309], [3.849343, 8.635681, 14.153638], [3.343722, 3.089201, 17.08698], [4.860583, 4.5488, 15.620309], [2.838102, 5.132641, 14.153638], [-4.24058, 10.971041, 17.08698], [3.849342, 1.04576, 15.620309], [1.826861, 1.629601, 14.153638], [1.826862, 9.219521, 17.08698], [3.343723, 10.67912, 15.620309], [1.321242, 11.262961, 14.153638], [0.815621, 5.716481, 17.08698], [2.332482, 7.17608, 15.620309], [0.310001, 7.759921, 14.153638], [-0.19562, 2.213441, 17.08698], [1.321241, 3.67304, 15.620309], [-0.70124, 4.256881, 14.153638], [5.366204, 10.095281, 17.08698], [0.31, 0.17, 15.620309], [11.433646, 0.753841, 14.153638], [-1.712479, 8.343761, 17.08698], [-0.195619, 9.80336, 15.620309], [-2.2181, 10.387201, 14.153638], [10.422406, 4.840721, 17.08698], [-1.20686, 6.30032, 15.620309], [-3.229341, 6.884161, 14.153638], [7.894305, 7.468001, 17.08698], [-3.734961, 8.9276, 15.620309], [7.388685, 9.511441, 14.153638]]}, "relaxed": {"symbols": ["I", "I", "I", "Bi", "I", "I", "Bi", "I", "I", "I", "I", "Bi", "I", "I", "Bi", "I", "I", "I", "I", "Bi", "I", "I", "Bi", "I", "S", "Sn", "S", "S", "Sn", "S", "S", "Sn", "S", "S", "Sn", "S", "S", "Sn", "S", "S", "Sn", "S", "S", "Sn", "S", "S", "Sn", "S", "S", "Sn", "S", "S", "Sn", "S", "S", "Sn", "S", "S", "Sn", "S", "S", "Sn", "S"], "cell": [[13.146127, 0.0, 0.0], [-6.573062, 11.38488, 0.0], [0.0, 0.0, 24.165487]], "positions": [[2.225348, 6.303114, 7.000275], [0.005876, 5.024303, 10.609198], [-0.000462, 2.57015, 7.001491], [4.383757, 7.590146, 8.807912], [4.352321, 5.079497, 10.615122], [4.347594, 10.099237, 7.001293], [2.192032, 3.797736, 8.805804], [2.221297, 8.876316, 10.617196], [-4.346987, 10.100106, 7.001067], [6.567338, 8.811457, 10.61384], [6.57259, 6.365164, 7.000973], [4.381278, 0.000402, 8.806472], [-2.226041, 8.870275, 10.616807], [4.347722, 2.509033, 7.000643], [8.765841, 7.587428, 8.807468], [2.230713, 1.28071, 10.604821], [8.799414, 2.510538, 7.001165], [6.572985, 1.225326, 10.618374], [0.001183, 10.159937, 7.0], [10.954129, 3.793916, 8.806317], [10.917208, 1.289506, 10.609291], [-2.226968, 6.305806, 7.000594], [2.188283, 11.384232, 8.807179], [8.797429, 5.080932, 10.618936], [9.412562, 1.339965, 17.161847], [10.928933, 2.797567, 15.693378], [8.904619, 3.377019, 14.218491], [6.882269, 3.964507, 17.160435], [8.399803, 5.42394, 15.6896], [6.379291, 6.008732, 14.215059], [5.872715, 0.461993, 17.161621], [7.388792, 1.92116, 15.690437], [5.364617, 2.508573, 14.216028], [4.353198, 6.592081, 17.161273], [5.8708, 8.052154, 15.691099], [3.854986, 8.634504, 14.21957], [3.347716, 3.08889, 17.162286], [4.85964, 4.548999, 15.689782], [2.832426, 5.131335, 14.220574], [-4.238583, 10.972037, 17.163491], [3.850188, 1.045081, 15.692289], [1.821971, 1.632432, 14.231694], [1.826326, 9.21754, 17.16096], [3.34347, 10.679106, 15.692259], [1.32439, 11.262206, 14.216825], [0.812171, 5.718997, 17.162106], [2.332325, 7.175945, 15.69052], [0.307686, 7.758535, 14.214057], [-0.196185, 2.212362, 17.165487], [1.320694, 3.673782, 15.694883], [-0.707455, 4.252275, 14.226427], [5.365163, 10.095059, 17.163525], [0.310692, 0.17037, 15.696003], [11.439924, 0.749231, 14.227566], [-1.710074, 8.343946, 17.161002], [-0.19513, 9.804027, 15.690246], [-2.216925, 10.393031, 14.22068], [-2.725727, 4.841604, 17.162156], [-1.208105, 6.300226, 15.690877], [-3.229487, 6.886696, 14.217578], [7.893281, 7.467265, 17.160818], [-3.734308, 8.927602, 15.691635], [7.392466, 9.51526, 14.223949]]}}, "notes_on_the_results": {"warnings": ["One barrier is too near zero for this method to settle the type of alignment."]}, "run_times": ["r²SCAN+rVV10 relaxation of a free sheet in VASP, on 5×5 k-points (8 atoms): 1,596 s on 16 vCPUs (Intel Xeon).", "r²SCAN and HSE06 bands of a free sheet in VASP, on 6×6 k-points (8 atoms): 216 s on 60 vCPUs (AMD EPYC).", "r²SCAN bands of a free sheet with spin–orbit coupling in VASP, on 6×6 k-points (8 atoms): 369 s on 60 vCPUs (Intel Xeon).", "r²SCAN+rVV10 relaxation of a free sheet in VASP, on 9×9 k-points (3 atoms): 256 s on 16 vCPUs (AMD EPYC).", "r²SCAN and HSE06 bands of a free sheet in VASP, on 18×18 k-points (3 atoms): 174 s on 16 vCPUs (Intel Xeon).", "r²SCAN bands of a free sheet with spin–orbit coupling in VASP, on 36×36 k-points (3 atoms): 240 s on 16 vCPUs (Intel Xeon).", "r²SCAN+rVV10 search for the stack's spacing in VASP, on 2×2 k-points (63 atoms): 1,792 s on 60 vCPUs (AMD EPYC).", "r²SCAN+rVV10 relaxation of the stack in VASP, on 2×2 k-points (63 atoms): 1,082 s on 60 vCPUs (AMD EPYC).", "r²SCAN+rVV10 energy and dipole of the stack in VASP, on 2×2 k-points (63 atoms): 863 s on 60 vCPUs (AMD EPYC).", "r²SCAN+rVV10 energy and dipole of the stack's lower sheet in VASP, on 2×2 k-points (24 atoms): 270 s on 60 vCPUs (AMD EPYC).", "r²SCAN+rVV10 energy and dipole of the stack's upper sheet in VASP, on 2×2 k-points (39 atoms): 375 s on 60 vCPUs (AMD EPYC)."]}